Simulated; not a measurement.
{"formula": "Ti6IrGa5", "space_group": "Immm", "property": "orbital make-up of the electronic states", "method": {"name": "r²SCAN, with Löwdin's projections of the states", "program": "our DFT code", "known_error": "In our tests on 61 crystals, our DFT code and VASP agreed within 0.05 eV on a centre and 1 point on a share nine times in ten, but another choice of orbitals often changes a share by 10 to 60% of itself, and typically moves a centre by 0.1 eV, or by 0.3 for an early metal's d and 0.7 for a metal's p."}, "notes": ["Our DFT code projects the states on free atoms' orbitals, made orthogonal by Löwdin's method, and our own script averages over energy, so counts and shares are approximate.", "A shell's centre is the mean energy of the middle 80% of its filled states, over all its element's atoms, and its marks are the means around their 10% and 90% points. Its count includes its share of the bonds, so a formally empty shell has one too.", "Energies are from the Fermi level, and states are counted down to −12 eV, or −17 for Ti 3d, Ga 4s and Ga 4p. A shell may have gaps between its marks, so its centre is a mean and needn't be a level. Weight in a distant band can pull a mark far out, and the centre too.", "Densities of states are of both spins, and are converged to about 5%, except beside narrow peaks and in dips. Those at the Fermi level are averaged over about 0.1 eV, so beside a steep edge they take in its tail.", "The rest of the states lies in shells that aren't named, such as most elements' outer s, or in no orbital, as between the atoms. Most metals' empty p shells aren't projected on, so their neighbours' counts and shares take in part of that weight.", "These states are calculated without spin–orbit coupling, which would split Ir 5d."], "caution": "The crystal's structure or ground state is in some doubt; see the notes after the results.", "values": {"filled_shells": {"Ti 3d": {"electrons_per_atom": 2.9, "centre_eV": -1.69, "lower_mark_eV": -4.8, "upper_mark_eV": -0.3}, "Ir 5d": {"electrons_per_atom": 7.9, "centre_eV": -3.45, "lower_mark_eV": -4.7, "upper_mark_eV": -1.7}, "Ga 4s": {"electrons_per_atom": 1.1, "centre_eV": -7.11, "lower_mark_eV": -9.5, "upper_mark_eV": -3.3}, "Ga 4p": {"electrons_per_atom": 2.5, "centre_eV": -3.27, "lower_mark_eV": -7.4, "upper_mark_eV": -1.0}}, "states_at_the_fermi_level_per_eV_per_atom": 0.65, "mean_states_per_eV_per_atom_in_ranges_from_the_fermi_level": {"−1.5 to 0 eV": 0.7, "−0.3 to 0 eV": 0.67, "0 to 0.3 eV": 0.7, "0 to 1.5 eV": 0.72}, "shares_at_the_fermi_level_percent": {"Ti 3d": 80, "Ga 4p": 9, "Ir 5d": 5, "Ga 4s": 1, "the rest": 5}, "states_at_the_fermi_level_per_eV_per_atom_of_its_element": {"Ti 3d": 1.04, "Ir 5d": 0.4, "Ga 4s": 0.016, "Ga 4p": 0.14}}, "structure": {"cell": {"a": 3.934, "b": 7.85, "c": 11.885}, "sites": [["Ti", "4g", 0, 0.2436, 0], ["Ti", "8l", 0, 0.2537, 0.3333], ["Ir", "2b", 0, 0.5, 0.5], ["Ga", "2c", 0.5, 0.5, 0], ["Ga", "4i", 0, 0, 0.1635], ["Ga", "4j", 0.5, 0, 0.3377]], "relaxed_in": "r²SCAN", "starting_structure": "a calculated one from the Alexandria database"}, "ground_state": {"method": "r²SCAN", "program": "our DFT code", "energy_above_hull_meV_per_atom": 15, "magnetic_order": "antiferromagnetic", "kind_of_order_is_decided_in_this_method": false}, "notes_on_the_results": {"notes": ["Within 1.5 eV of the Fermi level the density of states, per eV and atom and averaged over about 0.1 eV, is highest (1.16) at the upper end of that range. Within 1.5 eV of the Fermi level it is lowest (0.56) at +0.90 eV.", "The remaining notes are on the crystal's structure and ground state.", "The magnetic order is undecided, since the lowest states are too close to rank with confidence. Only some starts reach its moments, and DFT often gives such a metal moments that the real one lacks, so this one's may not be real."]}, "run_times": {"this_property": ["Our DFT code, r²SCAN single point with density of states (24 atoms, 180 k-points, 10×10×10 k-mesh for the density of states, spin-polarised): 3.2 min on 16 vCPUs (AMD EPYC)."]}}